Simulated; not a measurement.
{"formula": "LaAu8Ga4", "space_group": "I4/mmm", "property": "plasma frequency and Fermi velocity", "method": {"name": "r²SCAN", "program": "The DFT code and BoltzTraP2 26.3.1", "known_error": "In our tests on 28 metals, its plasma frequencies missed the measured ones by 13% in the median and were mostly too high, most of all in the magnets Fe and FeSn, at 1.7 and 2.6 times the measured."}, "notes": ["BoltzTraP2 interpolated the bands from 1503 irreducible k-points. The sums over the Fermi surface are at 300 K, without spin–orbit coupling. The plasma frequency is Drude's, unscreened. All electrons are taken to have one mean free path λ, which isn't calculated. Correlations that make electrons heavier are left out."], "structure": {"cell": {"a": 9.346, "c": 5.419}, "sites": [["La", "2a", 0, 0, 0], ["Au", "8i", 0.3389, 0, 0], ["Au", "8j", 0.2831, 0.5, 0], ["Ga", "8f", 0.25, 0.25, 0.25]], "relaxed_in": "r²SCAN", "starting_structure": "a calculated one from the Alexandria database"}, "values": {"plasma_frequency_eV": 5.29, "rms_fermi_velocity_1e5_m_per_s": 7.76, "resistivity_times_mean_free_path_1e-16_ohm_m2": 14.6, "lowest_plasma_frequency_eV": 4.87, "highest_plasma_frequency_eV": 6.04, "resistivity_times_mean_free_path_along_best_axis_1e-16_ohm_m2": 11.3, "resistivity_times_mean_free_path_along_worst_axis_1e-16_ohm_m2": 17.0}, "ground_state": {"method": "r²SCAN", "program": "dft", "energy_above_hull_meV_per_atom": 60, "magnetic_order": "none"}, "notes_on_the_results": {"notes": ["The plasma frequency is 4.87 eV in the ab plane and 6.04 along c, with a root mean square of 5.29. On their own k-mesh, these sums have 0.32 states per eV and atom at the Fermi level.", "The resistivity times λ is 17.0 × 10⁻¹⁶ Ω m² in the ab plane and 11.3 along c, with a harmonic mean of 14.6."]}, "run_times": {"this_property": ["r²SCAN single point with band energies (13 atoms, 180 k-points, bands at 42 k-points): 25 s on 4 vCPUs (Intel Xeon).", "r²SCAN single point with band energies, 9 runs (13 atoms, 180 k-points): from 10 s (bands at 94 k-points) to 69 s (bands at 752 k-points) on 16 vCPUs, summing to 4.8 min.", "BoltzTraP2, band interpolation and Boltzmann transport, 5 runs (13 atoms, 7 bands): from 8 s (42 irreducible k-points) to 18 s (1,503 irreducible k-points) on 4 vCPUs (Intel Xeon), summing to 55 s.", "Together these used 83 vCPU-minutes."]}}